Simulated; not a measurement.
{"formula": "NaH2I", "space_group": "Pmmn", "property": "spin–orbit splittings at the band edges", "method": {"name": "r²SCAN with spin–orbit coupling", "program": "dft", "known_error": "In our tests on 11 semiconductors with no atom heavier than tellurium, r²SCAN's split-off energies were typically 5% under the measured ones (in Carrier and Wei, arXiv:cond-mat/0403409), while its gaps are usually too narrow, and its spin splittings have had only one test against measurement (Sakano et al., arXiv:1205.3005)."}, "notes": ["The bands, and so the gap, were made self-consistent with spin–orbit coupling, with no atom moved.", "The crystal has an inversion, which with time reversal keeps every level twofold, so no band's spins are split.", "Coordinates of k are in the reciprocal axes of the conventional cell.", "The remaining notes are on the crystal's structure and ground state.", "The gap in r²SCAN+rVV10 is typically 20 to 30% too narrow, by our tests.", "With spin–orbit coupling a gap in r²SCAN+rVV10 is usually too narrow, so it needn't be nearer the real one than the gap without."], "structure": {"origin_choice": 2, "cell": {"a": 4.428, "b": 4.454, "c": 9.804}, "sites": [["Na", "2a", 0.25, 0.25, 0.1466], ["H", "4e", 0.25, 0.6665, 0.5146], ["I", "2a", 0.25, 0.25, 0.8248]], "relaxed_in": "r²SCAN+rVV10", "starting_structure": "a calculated one from the Alexandria database"}, "values": {"r²SCAN_gap_without_the_coupling_eV": 4.78, "r²SCAN_gap_with_the_coupling_eV": 4.5, "valence_top_at": "Γ", "conduction_bottom_at": "zone-boundary point k = (0, 0, 0.5)", "valence_spin_splitting_meV": 0, "valence_spin_splitting_coefficient_α_eV_Å": 0, "conduction_spin_splitting_meV": 0, "conduction_spin_splitting_coefficient_α_eV_Å": 0}, "ground_state": {"method": "r²SCAN+rVV10", "program": "dft", "energy_above_hull_meV_per_atom": 43, "magnetic_order": "none"}, "notes_on_the_results": {"notes": ["Without the coupling, neither edge is a threefold level that lies clear of the other bands, so no split-off energy is given.", "The remaining notes are on the crystal's structure and ground state.", "Another structure of this formula, one from Alexandria in space group P2_1/m, lies 13 meV per atom below the crystal."]}, "run_times": {"this_property": ["r²SCAN single point, 2 runs (8 atoms): 6 s (48 k-points) and 11 s (196 k-points) on 4 vCPUs (Intel Xeon).", "r²SCAN single point with band energies, 2 runs (8 atoms, 48 k-points): 8 s (bands at 26 k-points) and 10 s (bands at 95 k-points) on 4 vCPUs (Intel Xeon).", "r²SCAN+SOC single point with band energies (8 atoms, 48 k-points, with a search for the band edges over many further k-points): 6 s on 16 vCPUs (Intel Xeon).", "Together these used 3.9 vCPU-minutes."]}}